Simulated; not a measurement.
{"material": "amorphous Sn₇₁Hf₂₉ oxide", "nominal_atomic_percent": {"Hf": 9.67, "O": 66.67, "Sn": 23.67}, "how_its_cells_were_made": "The learned potential PET-MAD-S 1.6 cooled 6 melts of about 102 atoms (starting temperature 3800 to 4500 K) at 86 to 250 K/ps, with its pressure corrected to DFT's, to 45% of their starting temperature, and then to 300 K in a few ps. VASP, in r²SCAN+rVV10 without spin, then relaxed each glass's atoms and volume at 0 K. Springs kept the hot anions from pairing. So fast a quench leaves more disorder than a real glass has, and the composition may really crystallise or unmix.", "cell": "Number 3 of 6. One cell's values scatter about the glass's.", "atoms_in_the_cell": {"Hf": 9, "O": 66, "Sn": 24}, "structure": {"method": "A learned potential's quench, last relaxed in r²SCAN+rVV10 by our DFT code.", "cubic_cell_side_angstrom": 10.824, "positions_angstrom": {"Hf": [[2.18, 3.69, 0.31], [6.88, 5.54, 8.3], [7.13, 8.81, 5.94], [0.94, 9.35, 6.15], [6.98, 0.32, 8.61], [6.41, 10.39, 2.83], [9.54, 8.02, 8.6], [4.0, 0.35, 7.26], [1.03, 5.49, 8.59]], "O": [[8.72, 10.02, 8.96], [5.14, 6.95, 7.98], [1.22, 3.43, 2.14], [8.96, 8.33, 6.6], [0.56, 4.79, 10.55], [10.45, 10.56, 5.42], [10.27, 6.21, 2.11], [5.78, 4.59, 9.81], [2.96, 2.05, 8.06], [9.11, 8.29, 0.22], [4.45, 9.62, 2.7], [7.92, 4.18, 7.18], [5.34, 4.23, 7.41], [5.52, 1.29, 3.46], [3.92, 3.3, 3.25], [3.66, 5.0, 1.2], [7.26, 6.46, 6.37], [7.6, 9.95, 4.43], [1.08, 2.06, 10.62], [1.31, 8.23, 1.54], [6.21, 0.68, 0.97], [2.75, 4.4, 9.32], [5.48, 7.13, 10.81], [6.17, 10.13, 7.04], [0.1, 7.07, 9.76], [6.08, 9.55, 9.72], [1.87, 9.33, 3.95], [7.77, 6.05, 1.01], [0.28, 7.48, 5.19], [2.63, 7.13, 9.12], [0.33, 9.24, 8.09], [10.36, 1.36, 8.04], [1.94, 0.25, 6.7], [1.12, 10.18, 10.52], [1.59, 5.37, 3.8], [3.1, 7.23, 3.24], [10.16, 6.3, 7.59], [4.42, 5.56, 5.15], [9.32, 3.28, 1.21], [5.53, 5.88, 2.77], [0.16, 3.72, 7.8], [9.55, 0.78, 0.38], [7.66, 7.27, 8.98], [4.0, 10.59, 5.23], [7.07, 8.66, 1.91], [10.23, 2.05, 3.51], [3.34, 9.04, 0.24], [1.8, 2.57, 5.18], [8.21, 0.65, 2.54], [10.0, 8.79, 3.16], [6.81, 3.97, 4.55], [2.07, 5.34, 6.91], [3.08, 1.06, 2.34], [7.86, 1.97, 9.64], [5.3, 1.42, 8.6], [0.61, 0.11, 2.31], [6.4, 3.35, 1.36], [7.72, 1.64, 7.08], [8.17, 6.85, 4.06], [3.91, 2.54, 0.0], [3.65, 9.65, 8.34], [4.73, 2.04, 6.0], [5.64, 7.95, 4.88], [9.89, 4.59, 5.07], [8.69, 4.68, 9.51], [2.89, 8.12, 6.11]], "Sn": [[0.08, 1.86, 1.5], [9.06, 3.0, 8.3], [8.77, 7.58, 2.23], [3.67, 1.61, 4.35], [9.45, 6.41, 5.71], [4.83, 2.09, 1.7], [9.79, 10.77, 3.61], [3.56, 5.29, 3.25], [4.39, 3.24, 8.94], [10.46, 0.1, 9.56], [9.56, 5.13, 0.46], [0.47, 3.7, 4.04], [7.86, 1.91, 0.87], [2.43, 9.98, 1.93], [7.16, 8.25, 10.74], [6.49, 2.97, 6.18], [4.41, 8.27, 9.48], [1.55, 8.28, 10.37], [5.75, 5.28, 0.87], [3.82, 8.73, 4.41], [3.65, 6.4, 6.8], [0.99, 7.37, 3.31], [1.24, 2.12, 7.11], [6.4, 5.91, 4.57]]}}, "density": {"method": "The volume that VASP's r²SCAN+rVV10 gave after the learned potential's quench.", "known_error": "It was 4% from the measured density (root mean square) in 45 oxide glasses and dense films.", "g_per_cm3": 7.22}, "thermal_conductivity": {"method": "Calculated by the harmonic theory of Allen and Feldman, in r²SCAN+rVV10 without spin, by our plane-wave PAW DFT code. That relaxed the cell's atoms again at its volume, to 0.003 eV/Å, and found its force constants by perturbation theory, at 500 eV and Γ. They were interpolated to 4×4×4 wavevectors, with the long-ranged forces of the Born charges. A mode's diffusivity sums its couplings to the others by the heat flux, and we gave that sum's delta function a Gaussian's standard deviation of 1.1 meV, which is four spacings of the lower half of the modes. The modes have Bose–Einstein statistics, and the structure is frozen at every temperature. Anharmonicity, the long free paths of sound waves, any electrons' heat and a film's interfaces are left out.", "known_error": "It usually reads low, and it failed its check on films. For about 55 bulk oxide glasses at room temperature, it gave a median 0.8 of the measured value, and 0.65 to 1.1 for eight in ten. About a quarter of those were measured as diffusivities, which we multiplied by our own heat capacities. For 19 oxide and nitride films the median was 0.8 too, but that range was 0.5 to 1.6, and it predicted the changes between one laboratory's films no better than assuming none. In–Zn and In–Ga–Zn oxides read 0.45 to 0.75, and no oxide of Hf or Zr could be checked. Other temperatures are nearly unchecked, and the cold values can be much lower still, as Si₃N₄'s was at 100 K.", "at_300_k_w_per_m_k": 0.794, "along_x_y_and_z_at_300_k_w_per_m_k": [0.85, 0.797, 0.737], "by_temperature_w_per_m_k": {"100 K": 0.4, "150 K": 0.547, "200 K": 0.657, "250 K": 0.737, "300 K": 0.794, "400 K": 0.866, "500 K": 0.906, "600 K": 0.93}}, "dielectric_response": {"method": "Perturbation theory in r²SCAN+rVV10 by our DFT code, on a shifted 2×2×2 mesh, with the ions' part from the harmonic modes at Γ. One soft mode can dominate that part in a cell.", "known_error": "These weren't themselves checked against measurements. In 356 oxide cells both constants were a median 2% above those of a method in VASP, whose static constant erred by about 25% against measured oxides. That one was 1.6 to 1.8 times too high for five of nine films with much La or Zr, and only 0.4 to 0.6 of the four highest measured constants, those of Nb₂O₅, SrTa₂O₆, LaLuO₃ and a bismuth borate.", "electronic_dielectric_constant": 4.24, "static_dielectric_constant": 16.5, "mean_born_charges_e": {"Hf": 5.03, "O": -2.2, "Sn": 4.15}}, "notes_on_the_results": {"remarks": ["1 of the 6 melts showed Bragg peaks at first, and ended amorphous only when cooled again, faster."]}, "run_times": ["r²SCAN+rVV10 relaxation, perturbation theory with a field and Allen–Feldman sums in our DFT code (99 atoms): 611 s on 16 vCPUs (AMD EPYC)."]}